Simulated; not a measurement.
{"material": "amorphous SiO₂/largely crystalline HfO₂ with an oxide layer of 75% Ce and 25% Ga", "family": "dipole layers between amorphous silica and largely crystalline hafnia", "design": {"dopant": "Ce", "codopant": "Ga", "share": 25}, "added_cations_1e14_per_cm2": {"Ce": 5.44, "Ga": 1.81}, "method": "Learned potentials made this structure. NEP89 quenched the two films, and PET-MAD relaxed them, and then, with every mass set to 25 u, melted the middle of the stack at 5000 K, held it at 3200 K for 4.5 ps, cooled it to 1400 K in 9 ps and then to 100 K, and relaxed it. r²SCAN at 500 eV (PAW, Γ point, dipole correction) then relaxed it for up to 12 steps, towards 0.12 eV/Å. Atoms tagged 0 stayed where the potentials put them, and those tagged 2 moved as one body. The undoped stacks' and crystalline oxides' values were calculated beforehand in the DFT code, with the same PAW files. A threshold shift is the vacuum step of a blank, which is the same stack with a layer of HfO₂, less this stack's.", "check_against_measurements": "This method missed its check: for six elements, differences between mean shifts were 0.32 V off, where 0.25 was allowed and predicting no change gives 0.44. That supports a large change's direction, and not its size. The other quantities are unchecked. No measured shift was compared for Ce. No measured shift was compared for Ga.", "limits": "There is no silicon channel, gate metal or fixed charge, and the layer was put at the interface by hand. The potentials have no explicit long-range electrostatics. PET-MAD's energies favour large dipoles more than r²SCAN's do, so it probably exaggerates differences between layers. The slab's free faces can set its gap. The melt's height is fixed by an assumed volume for each oxide, which the added thickness mostly repeats.", "note": "This is one small glass. Its step scatters from glass to glass by 0.6 to 1.2 V, depending on the layer, so only the mean of many is a prediction. A state's shares are as the DFT code divides it among the atoms, and another division would give other shares.", "zero_of_the_shifts": "The blank only adds HfO₂ to HfO₂, which should shift nothing, yet its vacuum step lies 0.26 ± 0.05 V from that of the stack with no layer, for an unknown cause. So the zero of these shifts is unsure by about that much, and those from the blank were mostly more negative than the measured ones.", "threshold_shift_of_all_cells_V": {"mean": -0.463, "standard_error": 0.065, "cells": 123, "mean_from_the_stack_with_no_layer": -0.201}, "r2SCAN": {"vacuum_step_hafnia_less_silica_eV": -2.108, "slab_gap_eV": 0.819, "highest_filled_state_shares": {"O": 0.95, "Si": 0.05, "Hf": 0.0, "Ce": 0.0, "Ga": 0.0}, "lowest_empty_state_shares": {"O": 0.03, "Si": 0.0, "Hf": 0.0, "Ce": 0.97, "Ga": 0.0}, "threshold_shift_V": 0.286, "largest_force_left_eV_per_angstrom": 0.077, "dopants": {"Ce": {"effective_coordination_number": 5.05, "oxygen_bond_angstrom": 2.237, "share_of_its_oxygens_on_Si": 0.42, "share_of_its_oxygens_on_Hf": 0.46}, "Ga": {"effective_coordination_number": 3.95, "oxygen_bond_angstrom": 1.836, "share_of_its_oxygens_on_Si": 0.5, "share_of_its_oxygens_on_Hf": 0.12}}, "Si_O_Si_bridges": 43, "oxygens_on_one_Si": 11, "O_O_bonds": 0}, "structure_from_the_learned_potentials": {"cell_angstrom": [10.5, 10.5, 29.0], "elements": "O O Si O O O O O O Si Si Si Si O O Si O Si O O O Si Si O O Si O O Si O O O O Si O Si Si O O Si O O O O O O O O Si O O O Si O O O O Si Si Si Si O Si Si O O O O O Si O O Hf O O Hf O Hf Hf O O O Hf Hf O O Hf O Hf O Hf O O O Hf O Hf O O O O O Hf O O O O O O O O O O O O O O O O Hf O O Hf Hf O O O Hf O O Hf Hf O O O Hf O O Hf Hf O Hf Hf Hf O O Ce O O O Ce O O O O O Ce Ce O Ce Ga Ce O O O Ga O", "tags": "11001001010010001110111011101010100111100110100101100101011000010011101021212121212121112222221211111221222211121111211111121122221122221221212211111111111111111111111", "positions_angstrom": [[2.11, 3.783, 14.126], [4.275, 8.543, 9.716], [0.344, 5.976, 6.042], [9.718, 9.804, 5.23], [3.298, 4.609, 9.425], [4.152, 6.838, 7.729], [7.251, 0.693, 5.114], [9.767, 1.966, 12.562], [0.529, 8.757, 7.349], [6.881, 10.005, 11.184], [0.458, 9.596, 8.721], [3.5, 6.407, 6.302], [3.356, 3.468, 13.113], [6.832, 5.11, 6.592], [0.654, 3.058, 7.773], [5.507, 4.121, 6.46], [6.808, 10.405, 9.615], [9.488, 8.66, 10.765], [8.055, 5.595, 9.03], [6.113, 8.684, 7.734], [1.623, 2.119, 10.242], [3.977, 3.212, 8.938], [9.005, 5.747, 10.344], [4.323, 5.068, 5.845], [9.889, 7.13, 10.408], [0.952, 8.889, 12.974], [5.129, 5.885, 10.963], [5.189, 3.599, 7.968], [1.455, 1.969, 8.605], [5.562, 2.706, 5.588], [8.133, 5.952, 11.717], [8.28, 10.356, 7.318], [6.206, 1.91, 16.338], [6.818, 10.139, 8.001], [4.544, 0.043, 5.198], [3.048, 1.484, 10.939], [3.547, 5.595, 10.724], [1.538, 8.948, 9.682], [9.507, 9.488, 9.406], [5.759, 1.071, 5.752], [3.595, 9.379, 7.349], [3.015, 4.6, 11.968], [5.662, 9.265, 11.919], [9.48, 6.137, 6.971], [2.801, 2.057, 12.449], [8.721, 3.647, 7.322], [3.735, 7.748, 5.34], [6.344, 4.713, 15.525], [0.486, 8.895, 5.715], [7.471, 0.719, 12.075], [10.045, 4.536, 10.581], [1.92, 6.02, 6.519], [4.563, 8.34, 8.153], [7.643, 2.619, 13.983], [1.916, 9.595, 5.27], [0.304, 7.501, 13.491], [0.292, 7.362, 5.145], [2.852, 8.704, 10.651], [8.378, 1.427, 13.215], [8.717, 0.44, 5.846], [3.476, 9.358, 5.72], [0.119, 4.393, 5.563], [10.071, 3.192, 6.557], [10.389, 0.306, 15.103], [9.642, 1.796, 5.845], [0.574, 0.648, 8.345], [2.981, 2.206, 8.09], [0.959, 10.022, 14.183], [4.298, 2.333, 10.282], [8.234, 5.179, 7.459], [2.397, 8.753, 12.298], [5.866, 0.78, 7.348], [6.597, 5.82, 22.359], [6.472, 8.231, 20.083], [4.848, 6.933, 22.068], [6.66, 6.717, 18.733], [6.595, 4.447, 23.831], [4.849, 4.202, 19.829], [1.349, 3.156, 23.459], [3.032, 6.335, 16.533], [3.099, 4.447, 23.83], [6.613, 0.293, 20.198], [8.348, 8.406, 23.455], [3.046, 1.506, 18.37], [1.35, 9.661, 21.872], [3.359, 2.753, 16.84], [8.378, 3.849, 19.74], [10.114, 5.435, 20.118], [3.096, 5.82, 22.356], [3.097, 9.697, 23.831], [10.098, 0.573, 22.355], [10.098, 4.449, 23.832], [3.098, 2.006, 23.885], [6.598, 7.256, 23.884], [1.501, 9.41, 19.731], [1.349, 4.411, 21.875], [10.148, 6.348, 18.162], [3.174, 8.273, 19.991], [9.862, 4.78, 13.676], [10.064, 2.892, 20.243], [4.765, 6.587, 13.718], [8.346, 4.411, 21.876], [8.348, 3.156, 23.458], [1.117, 7.737, 18.636], [10.098, 2.008, 23.883], [3.097, 7.256, 23.881], [4.848, 1.685, 22.068], [10.098, 7.259, 23.883], [1.535, 5.212, 18.319], [7.942, 8.705, 11.275], [8.229, 5.167, 18.213], [8.346, 9.661, 21.871], [7.69, 10.088, 17.898], [6.941, 6.93, 16.752], [4.779, 0.435, 18.274], [3.069, 0.292, 20.232], [8.347, 6.936, 22.067], [6.413, 2.962, 19.415], [10.261, 4.703, 16.662], [6.667, 1.356, 18.093], [3.204, 2.984, 19.753], [6.637, 5.395, 20.301], [10.244, 1.097, 17.85], [6.597, 0.57, 22.358], [10.058, 10.353, 19.771], [1.128, 2.552, 18.232], [10.097, 9.699, 23.824], [1.349, 8.406, 23.455], [4.847, 9.658, 21.874], [1.349, 1.688, 22.068], [8.159, 9.404, 19.75], [1.217, 3.937, 19.864], [4.849, 4.409, 21.873], [6.598, 2.006, 23.884], [6.598, 9.697, 23.83], [4.848, 8.404, 23.457], [3.155, 5.536, 20.273], [8.347, 1.687, 22.067], [3.097, 0.57, 22.359], [3.079, 6.721, 18.577], [1.347, 6.936, 22.066], [4.844, 9.44, 19.701], [10.097, 5.821, 22.359], [4.849, 3.155, 23.457], [4.79, 3.293, 13.7], [8.596, 2.205, 18.225], [6.136, 7.184, 12.295], [10.364, 9.423, 11.87], [9.449, 7.107, 16.389], [6.111, 8.777, 15.169], [8.35, 5.199, 15.701], [4.928, 5.464, 18.318], [8.667, 7.636, 18.968], [9.958, 10.024, 16.486], [3.188, 10.446, 10.751], [7.916, 6.979, 14.14], [7.987, 8.71, 15.809], [4.941, 6.837, 15.747], [2.7, 6.944, 10.692], [1.725, 3.919, 16.29], [9.375, 6.468, 13.121], [0.47, 3.601, 12.251], [1.644, 0.057, 18.086], [4.833, 7.956, 18.143], [8.915, 0.281, 14.313], [6.085, 2.971, 14.892], [0.296, 1.716, 15.823]]}, "structure_after_r2SCAN": {"cell_angstrom": [10.5, 10.5, 29.0], "elements": "O O Si O O O O O O Si Si Si Si O O Si O Si O O O Si Si O O Si O O Si O O O O Si O Si Si O O Si O O O O O O O O Si O O O Si O O O O Si Si Si Si O Si Si O O O O O Si O O Hf O O Hf O Hf Hf O O O Hf Hf O O Hf O Hf O Hf O O O Hf O Hf O O O O O Hf O O O O O O O O O O O O O O O O Hf O O Hf Hf O O O Hf O O Hf Hf O O O Hf O O Hf Hf O Hf Hf Hf O O Ce O O O Ce O O O O O Ce Ce O Ce Ga Ce O O O Ga O", "tags": "11001001010010001110111011101010100111100110100101100101011000010011101021212121212121112222221211111221222211121111211111121122221122221221212211111111111111111111111", "positions_angstrom": [[2.064, 3.58, 14.12], [4.256, 8.506, 9.713], [0.344, 5.976, 6.042], [9.718, 9.804, 5.23], [3.323, 4.562, 9.476], [4.152, 6.838, 7.729], [7.251, 0.693, 5.114], [9.758, 1.753, 12.641], [0.529, 8.757, 7.349], [6.842, 9.879, 11.178], [0.458, 9.596, 8.721], [3.5, 6.407, 6.302], [3.341, 3.327, 13.128], [6.832, 5.11, 6.592], [0.654, 3.058, 7.773], [5.507, 4.121, 6.46], [6.789, 10.367, 9.63], [9.441, 8.55, 10.735], [8.026, 5.526, 9.035], [6.113, 8.684, 7.734], [1.633, 2.071, 10.214], [3.992, 3.184, 8.937], [8.989, 5.662, 10.33], [4.323, 5.068, 5.845], [9.851, 7.048, 10.306], [0.907, 8.602, 12.968], [5.152, 5.875, 11.038], [5.189, 3.599, 7.968], [1.465, 1.96, 8.569], [5.562, 2.706, 5.588], [8.136, 5.853, 11.712], [8.28, 10.356, 7.318], [6.101, 1.212, 16.252], [6.818, 10.139, 8.001], [4.544, 0.043, 5.198], [3.058, 1.408, 10.897], [3.583, 5.536, 10.778], [1.52, 8.904, 9.687], [9.522, 9.489, 9.45], [5.759, 1.071, 5.752], [3.595, 9.379, 7.349], [3.08, 4.502, 12.014], [5.635, 9.148, 11.95], [9.48, 6.137, 6.971], [2.753, 1.96, 12.401], [8.721, 3.647, 7.322], [3.735, 7.748, 5.34], [6.262, 4.175, 15.687], [0.486, 8.895, 5.715], [7.444, 0.569, 12.113], [10.037, 4.45, 10.596], [1.92, 6.02, 6.519], [4.563, 8.34, 8.153], [7.638, 2.349, 14.126], [1.916, 9.595, 5.27], [0.37, 7.121, 13.361], [0.292, 7.362, 5.145], [2.839, 8.639, 10.645], [8.379, 1.178, 13.284], [8.717, 0.44, 5.846], [3.476, 9.358, 5.72], [0.119, 4.393, 5.563], [10.071, 3.192, 6.557], [10.27, -0.118, 15.196], [9.642, 1.796, 5.845], [0.574, 0.648, 8.345], [2.99, 2.199, 8.07], [0.846, 9.569, 14.308], [4.305, 2.26, 10.256], [8.234, 5.179, 7.459], [2.352, 8.677, 12.29], [5.866, 0.78, 7.348], [6.503, 4.882, 22.363], [6.364, 7.394, 20.041], [4.755, 5.995, 22.072], [6.618, 5.889, 18.729], [6.502, 3.509, 23.835], [4.771, 3.394, 19.832], [1.256, 2.218, 23.463], [2.978, 5.534, 16.553], [3.005, 3.509, 23.834], [6.496, -0.555, 20.221], [8.255, 7.468, 23.459], [2.98, 0.741, 18.31], [1.257, 8.724, 21.876], [3.317, 2.007, 16.799], [8.275, 3.036, 19.676], [10.015, 4.536, 20.124], [3.003, 4.882, 22.361], [3.004, 8.759, 23.835], [10.004, -0.365, 22.359], [10.004, 3.512, 23.836], [3.005, 1.068, 23.89], [6.505, 6.318, 23.888], [1.405, 8.62, 19.729], [1.256, 3.473, 21.879], [10.058, 5.587, 18.154], [3.073, 7.451, 20.012], [9.816, 4.427, 13.618], [10.005, 1.97, 19.994], [4.738, 6.125, 13.755], [8.253, 3.473, 21.88], [8.255, 2.218, 23.463], [1.028, 6.972, 18.633], [10.005, 1.07, 23.887], [3.004, 6.318, 23.886], [4.755, 0.747, 22.073], [10.005, 6.321, 23.887], [1.441, 4.466, 18.321], [7.883, 8.574, 11.218], [8.146, 4.407, 18.2], [8.253, 8.723, 21.875], [7.5, 9.28, 17.91], [6.892, 6.361, 16.81], [4.687, -0.345, 18.241], [2.996, -0.553, 20.223], [8.254, 5.998, 22.072], [6.279, 2.139, 19.365], [10.173, 4.034, 16.616], [6.528, 0.59, 18.001], [3.164, 2.151, 19.738], [6.585, 4.521, 20.303], [10.183, 0.538, 18.052], [6.504, -0.368, 22.363], [9.949, 9.591, 19.859], [1.162, 1.883, 18.197], [10.004, 8.761, 23.829], [1.256, 7.468, 23.459], [4.754, 8.72, 21.878], [1.256, 0.75, 22.072], [8.052, 8.603, 19.756], [1.176, 3.162, 19.835], [4.755, 3.471, 21.877], [6.505, 1.068, 23.889], [6.505, 8.759, 23.834], [4.755, 7.466, 23.462], [3.022, 4.668, 20.273], [8.254, 0.749, 22.072], [3.004, -0.367, 22.363], [2.992, 5.937, 18.591], [1.254, 5.998, 22.071], [4.738, 8.631, 19.674], [10.004, 4.884, 22.363], [4.755, 2.217, 23.461], [4.729, 2.986, 13.769], [8.406, 1.476, 18.148], [6.113, 7.084, 12.49], [10.271, 9.188, 11.95], [9.413, 6.461, 16.446], [6.079, 8.124, 15.046], [8.335, 4.585, 15.559], [4.85, 4.744, 18.386], [8.627, 6.84, 19.049], [9.762, 9.593, 16.551], [3.18, 10.373, 10.762], [7.948, 6.49, 14.202], [7.947, 8.105, 15.891], [4.867, 6.247, 15.79], [2.721, 6.873, 10.718], [1.7, 3.266, 16.277], [9.393, 6.145, 13.104], [0.483, 3.349, 12.161], [1.509, -0.655, 18.133], [4.65, 7.246, 18.08], [8.859, -0.023, 14.33], [5.968, 2.483, 14.976], [0.268, 1.237, 15.926]]}, "run_times": ["melt and quench of 2 cells with the learned potential PET-MAD, 64 runs (167 atoms): 2,063 to 5,001 s each on 4 vCPUs (AMD EPYC, Intel Xeon).", "r²SCAN relaxation, 128 runs (167 atoms): 434 to 13,799 s each on 16 vCPUs (AMD EPYC, Intel Xeon).", "HSE06 single point, 4 runs (167 atoms): 563 to 1,136 s each on 16 vCPUs (AMD EPYC, Intel Xeon)."]}